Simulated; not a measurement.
{"formula": "MnPd12Au3", "space_group": "P4/mmm", "property": "magnetic ground state among collinear orders", "method": {"name": "r²SCAN", "program": "dft", "known_error": "On metals of V to Ni other than oxides and halides in our tests, it told rightly whether a magnet has a net moment or is an antiferromagnet in 82 of 96, made strong magnets' net moments 14% too large on average, and gave moments to 13 of 22 that have no magnetic order. Its competing phases and elements may have used any of our builds. Put on one zero, their energies agreed within 0.13 meV per atom in nine of ten, but about one magnetic run in fifty ended in another state."}, "notes": ["The moments are spins alone, and a site's is that within a sphere whose radius is about 0.4 of its atom's shortest bond.", "A label such as Pd1 counts that element's sites, in the structure's order.", "The values with spin–orbit coupling rest on a further run, with no atom moved and the spins started along c. All the others leave it out.", "Moments that are too large can reverse the polarisation's sign, as they do in iron.", "In our tests r²SCAN made most magnetic metals' net moments too large, a few by over half. A weak moment can be several times too large, and even a large one may not be real."], "caution": "Some of these results are doubtful; see the notes after them.", "structure": {"cell": {"a": 3.944, "c": 15.823}, "sites": [["Mn", "1a", 0, 0, 0], ["Pd", "1c", 0.5, 0.5, 0], ["Pd", "1d", 0.5, 0.5, 0.5], ["Pd", "2h", 0.5, 0.5, 0.2469], ["Pd", "4i", 0, 0.5, 0.1204], ["Pd", "4i", 0, 0.5, 0.3739], ["Au", "1b", 0, 0, 0.5], ["Au", "2g", 0, 0, 0.2477]], "relaxed_in": "r²SCAN", "starting_structure": "a calculated one from the Alexandria database"}, "values": {"magnetic_order": "ferromagnetic", "kind_of_order_is_decided_in_this_method": true, "net_moment_μB_per_formula_unit": 7.2, "magnetisation_T": 0.34, "site_moments_μB": {"Mn": 4.19, "Pd1": 0.32, "Pd2": 0.24, "Pd3": 0.22, "Pd4": 0.28, "Pd5": 0.21}, "spin_polarisation_at_fermi_level_percent": -41, "with_spin_orbit": {"sizes_of_spin_moments_μB": {"Mn": 4.18, "Pd": {"from": 0.15, "to": 0.29}}, "net_spin_moment_μB_per_formula_unit": 6.6}, "without_it_on_the_same_k_points": {"sizes_of_spin_moments_μB": {"Mn": 4.18, "Pd": {"from": 0.18, "to": 0.3}}, "net_spin_moment_μB_per_formula_unit": 6.86}, "list_of_orders": [{"order": "parallel spins", "energy_meV_per_magnetic_atom": 0}, {"order": "spins opposed in none of the Mn–Mn pairs at 3.95 Å and all at 15.75 Å", "energy_meV_per_magnetic_atom": 7.9}, {"order": "spins opposed in all of the Mn–Mn pairs at 3.95 Å and all at 15.75 Å", "energy_meV_per_magnetic_atom": 23}, {"order": "spins opposed in all of the Mn–Mn pairs at 3.95 Å and none at 15.75 Å", "energy_meV_per_magnetic_atom": 23}]}, "ground_state": {"method": "r²SCAN", "program": "dft", "energy_above_hull_meV_per_atom": 1}, "notes_on_the_results": {"notes": ["By their coarse meshes of k-points, the list's energies can be several meV off.", "The polarisation is averaged over about 0.1 eV, and is negative since it favours the minority spin.", "This is the lowest state found from eight collinear starts. The list's distances and energies, per Mn, are from rougher runs with fewer k-points, on the structure relaxed from parallel spins. With the two compared states relaxed and with the full k-points, the best other state lies 8.6 meV per Mn higher. The list leaves out further states, from +35 up."]}}